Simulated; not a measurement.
{"formula": "Hg3TeSe2", "space_group": "Cc", "property": "relaxed structure and formation energy", "method": {"name": "r²SCAN+rVV10", "program": "our DFT code", "known_error": "On compounds with a large volume per atom in our tests, it missed measured formation enthalpies by 0.06 eV per atom and volumes by 1.7% on average. Its competing phases and elements may have used one too. Put on one zero, their energies agreed within 0.13 meV per atom in nine of ten, but about one magnetic run in fifty ended in another state."}, "notes": ["A learned potential took the relaxation's first steps, and DFT finished it. No distortion of lower symmetry was looked for, except any that an order of spins or orbitals brings, so the crystal may be unstable against one.", "The values with spin–orbit coupling rest on a further run, with no atom moved. All the others leave it out. In our tests on six compounds, our DFT code and VASP differed by 0.01 eV per atom on average in the coupling's effect on the formation energy.", "The hull is built from a list of measured and predicted phases of these elements, in the same method. Most of those were relaxed by a learned potential and then loosely by DFT, which in a few left the potential's cell as it was.", "A label such as Hg1 counts that element's sites, in the structure's order.", "Our list of phases has no other structure of this formula, so none was compared."], "caution": "Some of these results are doubtful; see the notes after them.", "values": {"formation_energy_eV_per_atom": -0.202, "energy_above_hull_meV_per_atom": 21, "cohesive_energy_eV_per_atom": 1.89, "band_gap_eV": 0.0, "states_at_fermi_level_per_eV_per_atom": 0.006, "unenhanced_sommerfeld_coefficient_mJ_per_K2_per_mol_of_atoms": 0.015, "density_g_per_cm3": 7.97, "volume_Å3_per_atom": 30.81, "magnetic_order": "none", "formation_energy_with_spin_orbit_eV_per_atom": -0.216, "band_gap_with_spin_orbit_eV": 0.0, "states_at_fermi_level_with_spin_orbit_per_eV_per_atom": 0.0, "dimensions_of_bonding": 3, "is_polar": true, "nearest_neighbours_Å": {"Hg–Se": 2.65, "Hg–Te": 2.8}, "neighbours": {"Hg1": "3 Se (1 at 2.66 and 2 at 2.68 Å) and 1 Te at 2.80 Å [HgSe₃Te tetrahedron]", "Hg2": "3 Se (1 at 2.67 and 2 at 2.68 Å) and 1 Te at 2.81 Å [HgSe₃Te tetrahedron, angles 105 to 113°]", "Hg3": "2 Se at 2.65 and 2.67 Å and 2 Te at 2.81 and 2.82 Å [HgSe₂Te₂ tetrahedron, angles 105 to 115°]", "Te": "4 Hg (1 at 2.80, 2 at 2.81 and 1 at 2.82 Å)", "Se1": "4 Hg (1 at 2.65 and 3 at 2.68 Å)", "Se2": "4 Hg (1 at 2.66, 2 at 2.67 and 1 at 2.68 Å)"}, "lowest_mixture_of_other_formulas": [{"formula": "HgSe", "space_group": "P3_221", "share_of_atoms": 0.667, "formation_energy_eV_per_atom": -0.254, "structure_is_from": "the Materials Project"}, {"formula": "HgTe", "space_group": "F-43m", "share_of_atoms": 0.333, "formation_energy_eV_per_atom": -0.161, "structure_is_from": "the Materials Project"}], "energy_above_that_mixture_meV_per_atom": 21}, "structure": {"cell": {"a": 7.675, "b": 13.309, "c": 7.677, "beta": 109.43}, "sites": [["Hg", "4a", 0, 0.0819, 0], ["Hg", "4a", 0.0135, 0.2422, 0.5057], ["Hg", "4a", 0.0156, 0.4063, 0.0232], ["Te", "4a", 0.3869, 0.0848, 0.1356], ["Se", "4a", 0.3833, 0.2556, 0.6355], ["Se", "4a", 0.3836, 0.4178, 0.1322]], "relaxed_in": "r²SCAN+rVV10", "before_relaxation": {"source": "a calculated one from the Alexandria database", "space_group": "Cc", "cell": {"a": 7.818, "b": 13.579, "c": 7.816, "beta": 109.27}, "sites": [["Hg", "4a", 0, 0.0828, 0], ["Hg", "4a", 0.0136, 0.2429, 0.502], ["Hg", "4a", 0.018, 0.4081, 0.0177], ["Te", "4a", 0.3866, 0.0848, 0.1314], ["Se", "4a", 0.384, 0.2537, 0.6316], ["Se", "4a", 0.3854, 0.4175, 0.1305]]}}, "notes_on_the_results": {"notes": ["The states at the Fermi level are averaged over about 0.1 eV. The mesh of k-points doesn't resolve so few, so they and the Sommerfeld coefficient are only rough.", "Through their 1 Te and 3 Se, Hg1 and Hg2 each share corners with 12 Hg (Hg–Se/Te–Hg 106 to 113°). Through its 2 Te and 2 Se, Hg3 shares corners with 12 Hg (Hg–Se/Te–Hg 106 to 113°).", "The formation energy is relative to solid Hg, trigonal Te and trigonal Se.", "The HgSe in the mixture lies 24 meV per atom below its usual form, which is in space group F-43m (COD 9000047).", "The relaxed crystal is itself among the listed phases, one from Alexandria.", "No lower state came from starting with parallel spins.", "Any gap is under 0.05 eV, as the valence and conduction bands touch or nearly do. They are at most 0.01 eV apart.", "With spin–orbit coupling any gap is at most 0.02 eV.", "Its bands, in r²SCAN+rVV10, touch or overlap only slightly, and that functional can close a real gap."]}, "run_times": {"relaxation_and_ground_state": ["The learned potential PET-MAD, first guess at the structure, which DFT may not use (12 atoms): 9 s on 4 vCPUs (Intel Xeon).", "Our DFT code, r²SCAN+rVV10 single point, 4 runs (12 atoms): from 25 s (100 k-points, light settings) to 2.7 min (100 k-points, spin-polarised, light settings) on 4 vCPUs, summing to 5.5 min.", "Our DFT code, r²SCAN+rVV10 single point (12 atoms, 100 k-points, spin-polarised, light settings): 25 s on 16 vCPUs (Intel Xeon).", "Our DFT code, r²SCAN+rVV10 relaxation (12 atoms, 108 k-points, 5 steps): 19 s on 16 vCPUs (AMD EPYC).", "Our DFT code, r²SCAN+rVV10 single point with band energies, 3 runs (12 atoms, 5×5×5 k-mesh): from 55 s (bands at 10 k-points) to 83 s (bands at 6 k-points) on 4 vCPUs, summing to 3.5 min.", "Our DFT code, r²SCAN+rVV10 single point with density of states (12 atoms, 4×4×4 k-mesh, 8×8×8 k-mesh for the density of states): 3.3 min on 4 vCPUs (Intel Xeon Platinum 8488C).", "Our DFT code, r²SCAN+rVV10+SOC single point with density of states (12 atoms, 4×4×4 k-mesh, 8×8×8 k-mesh for the density of states): 6.7 min on 16 vCPUs (AMD EPYC).", "Our DFT code, r²SCAN+rVV10+SOC single point with band energies (12 atoms, 4×4×4 k-mesh, bands at 13 k-points): 2.8 min on 4 vCPUs (Intel Xeon 6975P-C).", "Together these used 3.0 vCPU-hours."]}}